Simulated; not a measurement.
{"formula": "CuAlO2", "space_group": "R-3m", "property": "the electronic and static permittivities, Born charges and optical vibrations at Γ", "method": {"name": "the dielectric response, starting from the crystal as relaxed in PBE0", "program": "our DFT code", "run_in": "PBE0", "as_run": ["Our DFT code calculated the response to a field and the vibrations at Γ by perturbation theory in PBE0, for the relaxed crystal."], "by_quantity": ["birefringence: PBE0, of the electrons alone, at long wavelengths; in size", "refractive index: PBE0, of the electrons alone, at long wavelengths"], "in_general": "Perturbation theory gives the electronic permittivity and, except in most magnets, the Born charges. Where it can't take the ground state's functional, another stands in. Harmonic vibrations give the ions' part. Against measurements, r²SCAN's electronic permittivity was typically 5% off (HSE06's 2%), at worst 31% high or 66% low, and the top frequency 3%. Across 120 crystals, r²SCAN's static permittivity was typically 4% off below 20, and 21% above. Our DFT code gives the electrons' response and force constants. A repeat uses VASP. Our own scripts take slopes where runs give only forces or Berry phases, impose symmetry and sum rules, find the modes, and apply Gonze and Lee's formulas."}, "notes": ["Our DFT code calculated the response to a field and the vibrations at Γ by perturbation theory in PBE0, for the relaxed crystal."], "structure": {"cell": {"a": 2.855, "c": 16.928}, "sites": [["Cu", "3a", 0, 0, 0], ["Al", "3b", 0, 0, 0.5], ["O", "6c", 0, 0, 0.1099]], "relaxed_in": "PBE0", "starting_structure": "a calculated one from the Materials Project"}, "values": {"electronic_permittivity": 4.53, "static_permittivity": 8.4, "refractive_index": 2.129, "birefringence": 0.26, "lowest_optical_vibration_at_Γ_in_cm⁻¹": 152, "highest_vibration_at_Γ_without_the_longitudinal_shift_in_cm⁻¹": 774, "highest_vibration_at_Γ_with_the_longitudinal_shift_in_cm⁻¹": 891}, "notes_on_the_results": {"notes": ["Electronic permittivity ε∞, with the ions held: 4.89 in the plane of a and b and 3.81 along c, with a mean of 4.53. Well below the gap and above the vibrations, the mean gives a refractive index of 2.129, and the birefringence is 0.260, with the lower index for a field along c.", "Born charges in e, as means over directions: Cu +1.03 (principal values +0.81, +0.81 and +1.47), Al +3.02, O −2.03.", "Static permittivity, with the ions free and the cell held: 9.49 in the plane of a and b and 6.11 along c, with a mean of 8.37. Of the 3.83 that the ions add to the mean, 2.84 comes from the vibration at 494 cm⁻¹ (kinetic energy 51% O and 49% Al) and 0.76 from that at 704 cm⁻¹ (62% O and 34% Al). The lowest vibration that adds 0.1 or more is at 152 cm⁻¹ (48% Cu, 29% Al and 23% O), and adds 0.23. The polar vibrations' mean frequency, weighted by what each adds and taken over inverse squares, is 407 cm⁻¹.", "Optical vibrations at Γ, without the longitudinal shift, in cm⁻¹: 152* (×2), 420 (×2), 464*, 494* (×2), 704*, 774. Those marked * are infrared-active. The lowest one's kinetic energy is 48% Cu, 29% Al and 23% O, and the highest one's 100% O. With the field that a long polar wave brings, the highest frequency in any direction is 891 cm⁻¹, and that vibration's kinetic energy is 63% O and 34% Al."]}, "run_times": {"this_calculation": ["Our DFT code, PBE0 DFPT Γ-point phonons with their ground state (4 atoms, 432 k-points): 4.9 min on 16 vCPUs (AMD EPYC).", "Our DFT code, PBE0 single point (4 atoms, 108 k-points): 5 s on 16 vCPUs (Intel Xeon).", "Our DFT code, PBE0 DFPT permittivity and Born charges with their ground state, 2 runs (4 atoms): 26 s (108 k-points) and 3.0 min (400 k-points) on 16 vCPUs (AMD EPYC).", "Together these used 2.3 vCPU-hours."]}}